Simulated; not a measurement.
{"formula": "Co3InGe2", "space_group": "P6/mmm", "property": "Bader charges", "method": {"name": "r²SCAN, with Bader's analysis of the density", "program": "our DFT code", "known_error": "In our tests on over 100 crystals, our DFT code's and VASP's mean charges of an element differed by 0.01 e in the median, and by about 0.3 e at most, in perchlorates, where our DFT code's match a calculation with all the electrons."}, "notes": ["Sites are numbered by element in the order of the structure's list, and are given only where an element's atoms differ by 0.05 e or more.", "A range is over the atoms of one site, which the magnetic order or its distortion makes unlike.", "A Bader charge is not an oxidation state: in a salt it's usually smaller, and in an alloy it also counts how the atoms share the space.", "Our own script averages the atoms' charges, and gives any maximum of the density on a bond between two like atoms of a non-metal or metalloid to those atoms.", "Electrons between the atoms, as in an electride, count as an atom's unless the density has a maximum there.", "The remaining notes are on the crystal's structure and ground state.", "r²SCAN puts the magnetic metals Cr, Fe and Co too low in energy beside many of their compounds, so one that has been made can seem unstable, most of all where that element is among its competing phases.", "A non-collinear magnetic order, of which none was calculated, may be lower.", "r²SCAN can give a metal moments that are too large, or that the real one lacks, and can choose the wrong order."], "caution": "The crystal's structure or ground state is in some doubt; see the notes after the results.", "values": {"mean_charges_e": {"Co": -0.17, "In": 0.45, "Ge": 0.02}, "charges_of_unlike_sites_e": {"Co": {"from": -0.2, "to": -0.15}}, "mean_basin_volumes_Å3": {"Co": 12.1, "In": 19.6, "Ge": 16.0}}, "structure": {"cell": {"a": 5.175, "c": 3.793}, "sites": [["Co", "3f", 0.5, 0, 0], ["In", "1a", 0, 0, 0], ["Ge", "2d", "1/3", "2/3", 0.5]], "relaxed_in": "r²SCAN", "starting_structure": "a calculated one, made by putting other elements into a structure from the Materials Project or the Crystallography Open Database and relaxing it with the learned potential PET-OMat"}, "ground_state": {"method": "r²SCAN", "program": "our DFT code", "energy_above_hull_meV_per_atom": 12, "magnetic_order": "antiferromagnetic"}, "notes_on_the_results": {"notes": ["The remaining notes are on the crystal's structure and ground state.", "In its magnetic order, a distortion strains the crystal by up to 1.0% and shifts atoms by up to 0.02 Å, which is averaged out in the structure that is given."]}, "run_times": {"this_property": ["Our DFT code, r²SCAN single point with Bader charges (12 atoms, 480 k-points, spin-polarised): 42 s on 16 vCPUs (AMD EPYC)."]}}